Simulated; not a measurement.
{"material": "amorphous Hf₈₀Fe₂₀", "nominal_atomic_percent": {"Fe": 20.0, "Hf": 80.0}, "how_its_cells_were_made": "The learned potential PET-OMat-S 1.0 cooled 6 melts of about 100 atoms (starting temperature 2300 to 2500 K) at 18 to 20 K/ps, with its pressure corrected to DFT's, to 45% of their starting temperature, and then to 300 K in a few ps. VASP, in r²SCAN at one k-point, with collinear spin from a ferromagnetic start, then relaxed each glass's atoms and volume at 0 K. So fast a quench leaves more disorder than a real glass has, and the composition may really crystallise or unmix.", "cell": "Number 3 of 6. One cell's values scatter about the glass's.", "atoms_in_the_cell": {"Fe": 20, "Hf": 80}, "structure": {"method": "A learned potential's quench, relaxed in r²SCAN by VASP.", "cubic_cell_side_angstrom": 12.595, "positions_angstrom": {"Fe": [[4.8, 0.8, 4.11], [6.58, 5.1, 7.28], [4.69, 8.68, 5.0], [9.32, 8.74, 2.71], [4.04, 2.83, 7.61], [7.96, 8.19, 11.3], [8.98, 2.22, 9.22], [6.04, 10.51, 1.34], [11.76, 3.16, 0.52], [2.55, 8.98, 11.55], [9.8, 11.98, 5.33], [2.97, 4.6, 5.85], [12.11, 12.02, 9.91], [3.59, 5.15, 0.68], [1.09, 6.85, 3.54], [10.56, 3.77, 4.77], [7.57, 3.21, 0.45], [0.92, 11.66, 1.85], [10.32, 11.4, 12.27], [3.0, 8.71, 7.44]], "Hf": [[5.62, 8.57, 7.28], [12.01, 1.96, 5.79], [1.53, 3.36, 8.0], [2.27, 2.16, 5.32], [1.82, 7.04, 1.04], [2.58, 12.4, 3.53], [8.14, 4.09, 5.39], [0.24, 8.79, 5.88], [7.55, 10.9, 6.21], [5.2, 10.81, 3.85], [6.73, 12.16, 8.95], [5.12, 3.29, 5.27], [9.82, 3.22, 11.48], [2.02, 11.65, 10.82], [4.16, 5.52, 7.76], [4.34, 7.89, 2.67], [9.77, 3.61, 1.98], [8.4, 4.71, 9.17], [10.05, 6.9, 10.4], [0.34, 9.98, 0.06], [1.82, 9.48, 3.34], [1.56, 0.18, 7.88], [9.28, 1.29, 6.92], [12.25, 4.58, 10.2], [7.11, 0.9, 4.91], [0.22, 1.6, 2.68], [5.56, 4.29, 10.27], [5.06, 12.12, 11.63], [10.69, 4.33, 7.34], [11.01, 11.25, 2.13], [3.49, 7.79, 9.56], [9.54, 12.52, 10.12], [7.92, 10.87, 12.15], [6.48, 6.92, 9.56], [4.7, 2.85, 0.01], [3.52, 10.23, 0.86], [0.57, 4.98, 5.72], [12.5, 11.69, 4.81], [8.97, 0.87, 0.87], [11.63, 1.71, 8.96], [10.98, 9.8, 10.28], [2.6, 5.1, 10.65], [5.68, 9.4, 10.98], [10.02, 8.67, 0.28], [2.49, 0.7, 0.57], [4.32, 1.4, 9.65], [7.23, 8.47, 4.26], [3.99, 10.84, 8.76], [4.68, 7.03, 12.23], [11.08, 11.26, 7.54], [8.17, 11.08, 2.98], [6.97, 2.83, 2.8], [2.73, 7.23, 5.46], [5.66, 6.16, 4.98], [2.81, 10.58, 5.96], [3.69, 2.5, 2.64], [8.79, 6.26, 2.69], [6.63, 2.56, 7.89], [11.77, 8.18, 2.72], [1.04, 9.67, 8.72], [1.52, 2.04, 10.64], [12.38, 4.66, 2.98], [8.23, 6.96, 6.85], [7.07, 8.23, 1.17], [9.89, 1.18, 3.77], [7.09, 1.76, 10.98], [12.05, 0.58, 12.3], [5.74, 0.37, 1.72], [5.85, 5.38, 1.94], [10.92, 7.72, 7.76], [2.96, 5.16, 3.27], [10.07, 9.47, 5.09], [11.4, 5.71, 0.37], [4.61, 0.42, 6.67], [10.68, 6.45, 4.98], [1.57, 3.82, 0.57], [0.44, 7.44, 10.98], [7.83, 5.65, 12.17], [1.11, 6.55, 8.21], [8.33, 9.34, 8.97]]}}, "density": {"method": "The volume that VASP's r²SCAN gave after the learned potential's quench.", "known_error": "Against 31 measured amorphous metals it was 3% high on average, and its root-mean-square error in a change was 9%.", "g_per_cm3": 12.8}}